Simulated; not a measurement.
{"material": "amorphous Be₀.₆Ge₀.₄O₁.₂N₀.₁₃ on InAs", "family": "amorphous insulators on silicon, germanium and other cubic channels", "design": {"channel": "InAs", "host": "Be", "guest": "Ge", "share": 0.4, "nitrogen": 0.1}, "what": "one cell of amorphous Be₀.₆Ge₀.₄O₁.₂N₀.₁₃", "formula": "Be34Ge23N8O68", "method": "Quenched from the melt with the learned potential PET-MAD, which also gave the vibrations, and relaxed with its cell in r²SCAN (our DFT code). The gap with vibrations is from one snapshot, so its difference from the gap at rest is noisy. A gap is at Γ. It passes over one filled level for every 20 anions, and up to as many empty ones that are spread over fewer than ten atoms. The optical permittivity is from r²SCAN in VASP.", "check_against_measurements": {"summary": "This method failed its check, against internal photoemission from one group on 12 channels and photoemission from seven groups on silicon. Between channels, a change in the insulator's conduction edge over the channel's valence edge was 0.68 eV off (root mean square), where 0.5 was allowed and predicting no change gives 0.70. A change of insulator was 0.69 eV off for electrons, against 0.64, and 0.87 for holes, against 0.92. Without silica, both were about twice as far off as predicting no change. Against internal photoemission, the conduction edges of insulators other than silica lay 0.5 eV too low on silicon, on average, and 0.5 eV too high on germanium. Barriers for holes were 0.7 eV too high on average, and Al₂O₃'s and HfO₂'s on silicon 0.9 to 2.3 eV too high. Nine of the alloy channels weren't compared, SiGe among them. The channel's gap, which the barrier for electrons subtracts, is unchecked, as are the density, the permittivity and the bonds.", "properties": {}}, "caveats": ["By our own rule, a cell is partly crystallised if its cations' strongest Bragg peak is over half a perfect crystal's. Glassy ones have 0.15 to 0.4 of it, and some lie between.", "The hybrid's gaps of these glasses can miss those of real films by about 2 eV either way. Silica's is 9.9 eV against a measured 8.9 (Afanas'ev and Stesmans, 2000)."], "quench_ps": 15.3, "partly_crystallised": false, "density_g_cm3": 3.386, "optical_permittivity_zz": 2.862, "gap_ev": {"r2scan": 3.439, "hse06": 4.547, "dielectric_dependent_pbe0": 6.278, "dielectric_dependent_pbe0_with_vibrations": 5.878}, "cations": {"Be": {"anions_around": 3.529, "median_bond_angstrom": 1.618}, "Ge": {"anions_around": 4.13, "median_bond_angstrom": 1.78}}, "largest_force_left_ev_angstrom": 0.024, "structure_from_learned_potential": {"lattice_angstrom": [[11.6, 0.0, 0.0], [0.0, 11.6, 0.0], [0.0, 0.0, 11.6]], "sites_fractional": [["Ge", 0.1225, 0.2504, 0.7167], ["Be", 0.9016, 0.3893, 0.6825], ["N", 0.1315, 0.6247, 0.3051], ["O", 0.429, 0.9865, 0.3498], ["O", 0.2548, 0.1699, 0.3295], ["O", 0.4271, 0.5892, 0.3104], ["Ge", 0.9059, 0.2228, 0.0554], ["Ge", 0.9536, 0.6395, 0.8852], ["Be", 0.4308, 0.0196, 0.6107], ["O", 0.2651, 0.4654, 0.7383], ["O", 0.3145, 0.6502, 0.9046], ["Be", 0.1168, 0.2545, 0.965], ["O", 0.1394, 0.9503, 0.585], ["Ge", 0.9134, 0.8577, 0.7121], ["O", 0.9732, 0.699, 0.0174], ["O", 0.0679, 0.3813, 0.9709], ["Be", 0.1135, 0.9971, 0.7155], ["O", 0.9479, 0.5221, 0.1623], ["Be", 0.732, 0.3953, 0.6085], ["N", 0.082, 0.3733, 0.3341], ["O", 0.7609, 0.9266, 0.4552], ["O", 0.5925, 0.2708, 0.9105], ["O", 0.2109, 0.5174, 0.5155], ["Be", 0.7233, 0.1488, 0.1991], ["O", 0.4757, 0.7661, 0.7669], ["O", 0.8111, 0.3071, 0.9705], ["N", 0.9571, 0.8317, 0.5691], ["Ge", 0.8464, 0.9485, 0.0917], ["Be", 0.4267, 0.7329, 0.8999], ["O", 0.1869, 0.29, 0.1093], ["O", 0.0856, 0.5724, 0.8381], ["Ge", 0.4728, 0.9154, 0.8163], ["Be", 0.0228, 0.4374, 0.8608], ["O", 0.6535, 0.4098, 0.4896], ["O", 0.3823, 0.8661, 0.9293], ["Be", 0.4006, 0.4851, 0.2369], ["Ge", 0.1822, 0.7746, 0.3354], ["Be", 0.2224, 0.6786, 0.9997], ["Be", 0.2263, 0.6473, 0.5461], ["O", 0.1959, 0.2536, 0.8502], ["O", 0.8674, 0.7274, 0.3562], ["O", 0.013, 0.156, 0.9738], ["Be", 0.7977, 0.4472, 0.9696], ["Be", 0.0527, 0.8158, 0.0483], ["O", 0.7268, 0.8529, 0.089], ["Ge", 0.2451, 0.8494, 0.6269], ["Be", 0.7626, 0.1867, 0.6683], ["Be", 0.9656, 0.8245, 0.2862], ["O", 0.7708, 0.9377, 0.6981], ["Ge", 0.7244, 0.004, 0.8276], ["O", 0.0445, 0.7758, 0.1829], ["Ge", 0.396, 0.1369, 0.3854], ["Ge", 0.8474, 0.0273, 0.3699], ["Be", 0.2481, 0.8697, 0.8951], ["O", 0.8923, 0.4991, 0.8883], ["Be", 0.6132, 0.6803, 0.5027], ["O", 0.967, 0.0477, 0.4504], ["O", 0.8324, 0.9818, 0.9279], ["O", 0.0068, 0.9379, 0.7993], ["O", 0.2925, 0.418, 0.2911], ["O", 0.6059, 0.393, 0.6897], ["O", 0.6642, 0.6056, 0.3864], ["N", 0.7245, 0.7184, 0.578], ["Be", 0.5693, 0.111, 0.5437], ["N", 0.8738, 0.7215, 0.7832], ["Ge", 0.1781, 0.4948, 0.3692], ["Ge", 0.53, 0.4544, 0.5673], ["Be", 0.0376, 0.9338, 0.4925], ["Be", 0.1854, 0.423, 0.0296], ["O", 0.6947, 0.1215, 0.5808], ["O", 0.5422, 0.6967, 0.9726], ["Ge", 0.9443, 0.4124, 0.2676], ["Be", 0.3973, 0.8904, 0.2583], ["O", 0.8182, 0.2989, 0.6417], ["O", 0.9088, 0.2857, 0.1925], ["N", 0.4788, 0.4373, 0.1288], ["O", 0.7451, 0.1521, 0.8018], ["O", 0.7483, 0.1256, 0.3235], ["Ge", 0.6051, 0.767, 0.0905], ["Be", 0.5476, 0.6694, 0.7114], ["O", 0.2839, 0.8316, 0.2435], ["O", 0.0201, 0.3685, 0.7375], ["O", 0.8182, 0.1022, 0.1075], ["Ge", 0.8312, 0.7921, 0.4932], ["Be", 0.6951, 0.4586, 0.3674], ["Be", 0.8004, 0.6128, 0.3528], ["Ge", 0.2292, 0.6034, 0.7845], ["O", 0.1753, 0.5737, 0.0711], ["O", 0.6323, 0.6426, 0.1782], ["O", 0.5074, 0.814, 0.202], ["O", 0.5257, 0.605, 0.5897], ["Ge", 0.523, 0.355, 0.8143], ["O", 0.2279, 0.9229, 0.7735], ["O", 0.453, 0.0374, 0.7405], ["Be", 0.7151, 0.2405, 0.9014], ["O", 0.4772, 0.2471, 0.315], ["Be", 0.9708, 0.9998, 0.9173], ["O", 0.2262, 0.2905, 0.6111], ["O", 0.6055, 0.9396, 0.8893], ["Ge", 0.55, 0.3126, 0.1988], ["O", 0.0596, 0.1209, 0.7053], ["O", 0.6264, 0.204, 0.1345], ["O", 0.8395, 0.4807, 0.3588], ["O", 0.1718, 0.8001, 0.9823], ["O", 0.5368, 0.7735, 0.4283], ["Ge", 0.0601, 0.6235, 0.161], ["O", 0.8233, 0.4989, 0.651], ["Be", 0.3688, 0.2611, 0.6166], ["O", 0.4983, 0.4851, 0.8914], ["Ge", 0.7737, 0.635, 0.6981], ["Be", 0.6071, 0.5729, 0.9174], ["N", 0.2251, 0.7004, 0.6704], ["O", 0.6588, 0.4165, 0.2445], ["Be", 0.4779, 0.8968, 0.4685], ["Ge", 0.2012, 0.2903, 0.2569], ["O", 0.6909, 0.5114, 0.0092], ["N", 0.4304, 0.1519, 0.5393], ["O", 0.99, 0.9348, 0.0382], ["O", 0.398, 0.2945, 0.7601], ["O", 0.3016, 0.4128, 0.9594], ["O", 0.2463, 0.7515, 0.4705], ["O", 0.3751, 0.9029, 0.5702], ["O", 0.8812, 0.9306, 0.2462], ["O", 0.3977, 0.392, 0.5541], ["Be", 0.697, 0.9843, 0.5666], ["Be", 0.2908, 0.3543, 0.8365], ["O", 0.0641, 0.8635, 0.3726], ["Be", 0.2668, 0.4246, 0.6049], ["Be", 0.6225, 0.5031, 0.1327], ["Be", 0.4202, 0.4462, 0.0007], ["O", 0.6484, 0.6156, 0.7855], ["Ge", 0.5405, 0.6836, 0.3035], ["O", 0.5627, 0.9745, 0.5425]]}, "structure_after_r2scan": {"lattice_angstrom": [[11.627, 0.089, 0.24], [0.089, 11.464, 0.015], [0.24, 0.015, 11.696]], "sites_fractional": [["Ge", 0.1231, 0.2542, 0.6983], ["Be", 0.9043, 0.3865, 0.6819], ["N", 0.1358, 0.6311, 0.3174], ["O", 0.4337, 0.9869, 0.3559], ["O", 0.2552, 0.1674, 0.3487], ["O", 0.4268, 0.5909, 0.3143], ["Ge", 0.907, 0.2224, 0.0524], ["Ge", 0.9507, 0.6419, 0.8863], ["Be", 0.4347, 0.0222, 0.614], ["O", 0.2671, 0.4652, 0.7405], ["O", 0.3173, 0.6495, 0.9029], ["Be", 0.0956, 0.2362, 0.9199], ["O", 0.135, 0.9527, 0.5811], ["Ge", 0.9113, 0.8558, 0.7092], ["O", 0.9533, 0.7164, 0.0087], ["O", 0.0696, 0.3585, 0.97], ["Be", 0.1045, 0.003, 0.7087], ["O", 0.9692, 0.5228, 0.1639], ["Be", 0.7394, 0.391, 0.6043], ["N", 0.0806, 0.3757, 0.3465], ["O", 0.7619, 0.925, 0.4573], ["O", 0.5927, 0.2681, 0.9079], ["O", 0.2094, 0.522, 0.5238], ["Be", 0.7199, 0.1482, 0.2001], ["O", 0.4806, 0.7705, 0.7681], ["O", 0.8084, 0.3054, 0.9722], ["N", 0.957, 0.8326, 0.5657], ["Ge", 0.8434, 0.9463, 0.0931], ["Be", 0.4244, 0.7362, 0.899], ["O", 0.1928, 0.2808, 0.1322], ["O", 0.0887, 0.5701, 0.8506], ["Ge", 0.4732, 0.9206, 0.8183], ["Be", 0.0266, 0.4365, 0.8668], ["O", 0.6615, 0.4087, 0.4878], ["O", 0.3728, 0.8709, 0.9241], ["Be", 0.3977, 0.4879, 0.2409], ["Ge", 0.1865, 0.7814, 0.3448], ["Be", 0.2245, 0.6873, 0.9982], ["Be", 0.2245, 0.6524, 0.5534], ["O", 0.1953, 0.2443, 0.8294], ["O", 0.8717, 0.7244, 0.356], ["O", 0.0002, 0.1464, 0.9524], ["Be", 0.7948, 0.446, 0.9689], ["Be", 0.0444, 0.8148, 0.0412], ["O", 0.7203, 0.8562, 0.0969], ["Ge", 0.2433, 0.8559, 0.6285], ["Be", 0.769, 0.1821, 0.6678], ["Be", 0.9679, 0.8263, 0.2823], ["O", 0.7656, 0.9328, 0.7016], ["Ge", 0.7226, 0.0025, 0.832], ["O", 0.0417, 0.7751, 0.1768], ["Ge", 0.399, 0.1376, 0.3925], ["Ge", 0.8435, 0.029, 0.3689], ["Be", 0.2407, 0.8793, 0.8887], ["O", 0.8967, 0.4969, 0.8958], ["Be", 0.6151, 0.6811, 0.5016], ["O", 0.9609, 0.0527, 0.4465], ["O", 0.8261, 0.9763, 0.9309], ["O", 0.9981, 0.9426, 0.7919], ["O", 0.2931, 0.4192, 0.3045], ["O", 0.6102, 0.3902, 0.6876], ["O", 0.6644, 0.6062, 0.3828], ["N", 0.726, 0.7143, 0.5756], ["Be", 0.5743, 0.1113, 0.5438], ["N", 0.8769, 0.7148, 0.775], ["Ge", 0.1762, 0.4979, 0.3806], ["Ge", 0.5375, 0.4551, 0.5684], ["Be", 0.034, 0.9381, 0.4898], ["Be", 0.1914, 0.3692, 0.0317], ["O", 0.6964, 0.1202, 0.5848], ["O", 0.5375, 0.7004, 0.9745], ["Ge", 0.9525, 0.411, 0.2658], ["Be", 0.4002, 0.8947, 0.2639], ["O", 0.827, 0.2936, 0.637], ["O", 0.9193, 0.2854, 0.1874], ["N", 0.4731, 0.4369, 0.1284], ["O", 0.7518, 0.1504, 0.802], ["O", 0.7413, 0.1261, 0.3244], ["Ge", 0.6015, 0.7678, 0.0902], ["Be", 0.5516, 0.6712, 0.7118], ["O", 0.2856, 0.8403, 0.25], ["O", 0.0219, 0.3724, 0.7373], ["O", 0.8194, 0.1038, 0.1097], ["Ge", 0.8348, 0.7896, 0.4922], ["Be", 0.6958, 0.4556, 0.3609], ["Be", 0.801, 0.6126, 0.3493], ["Ge", 0.2298, 0.6053, 0.7891], ["O", 0.1884, 0.59, 0.0786], ["O", 0.6287, 0.6411, 0.1752], ["O", 0.506, 0.816, 0.2057], ["O", 0.5296, 0.6065, 0.593], ["Ge", 0.5243, 0.3523, 0.8127], ["O", 0.2199, 0.9356, 0.7694], ["O", 0.4551, 0.0429, 0.7415], ["Be", 0.7166, 0.2383, 0.9024], ["O", 0.4726, 0.2488, 0.3161], ["Be", 0.9634, 0.0007, 0.9148], ["O", 0.2334, 0.2962, 0.6012], ["O", 0.5993, 0.9447, 0.8952], ["Ge", 0.5455, 0.3123, 0.1973], ["O", 0.0517, 0.1286, 0.6925], ["O", 0.6238, 0.2002, 0.1346], ["O", 0.8371, 0.4783, 0.3482], ["O", 0.165, 0.8041, 0.9717], ["O", 0.537, 0.7742, 0.4303], ["Ge", 0.0776, 0.6261, 0.1752], ["O", 0.8251, 0.4945, 0.6503], ["Be", 0.3774, 0.2652, 0.6142], ["O", 0.495, 0.4827, 0.8915], ["Ge", 0.7748, 0.6329, 0.6958], ["Be", 0.6024, 0.5716, 0.9165], ["N", 0.2245, 0.7051, 0.6767], ["O", 0.6519, 0.4163, 0.2422], ["Be", 0.4804, 0.8983, 0.4716], ["Ge", 0.2046, 0.2892, 0.2758], ["O", 0.6854, 0.5107, 0.0055], ["N", 0.4371, 0.1544, 0.541], ["O", 0.9872, 0.9395, 0.0365], ["O", 0.403, 0.2923, 0.7555], ["O", 0.3036, 0.3885, 0.9584], ["O", 0.2452, 0.7576, 0.4779], ["O", 0.375, 0.9087, 0.5732], ["O", 0.8786, 0.9298, 0.2458], ["O", 0.4047, 0.3977, 0.5546], ["Be", 0.6971, 0.9811, 0.571], ["Be", 0.2923, 0.3468, 0.8302], ["O", 0.062, 0.8677, 0.3687], ["Be", 0.2732, 0.4306, 0.6062], ["Be", 0.6165, 0.5037, 0.1301], ["Be", 0.4157, 0.4381, 0.0015], ["O", 0.6483, 0.6143, 0.7855], ["Ge", 0.5409, 0.684, 0.3055], ["O", 0.5649, 0.9732, 0.5459]]}, "run_times": ["r²SCAN and HSE06 on the channel's crystal in our DFT code (8 atoms): 52 s on 16 vCPUs (AMD EPYC).", "melt, quench and vibrations of the glass with PET-MAD, 6 runs (133 atoms): 1,301 to 3,089 s each on 4 vCPUs (AMD EPYC, Intel Xeon).", "r²SCAN relaxation of the glass in our DFT code, 6 runs (133 atoms): 210 to 521 s each on 16 vCPUs (AMD EPYC, Intel Xeon).", "levels of the glass in our DFT code, once with HSE06 and twice with dielectric-dependent PBE0, 6 runs (133 atoms): 269 to 486 s each on 16 vCPUs (AMD EPYC, Intel Xeon).", "melt and quench of the insulator on the channel with PET-MAD, 10 runs (298 atoms): 1,606 to 2,785 s each on 16 vCPUs (AMD EPYC).", "r²SCAN relaxation of the stack in our DFT code, 10 runs (298 atoms): 265 to 815 s each on 16 vCPUs (AMD EPYC, Intel Xeon)."]}